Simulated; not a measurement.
{"formula": "K8H3Br4Cl", "space_group": "R-3m", "property": "relaxed structure and formation energy", "method": {"name": "r²SCAN+rVV10", "program": "dft"}, "notes": ["A learned potential took the relaxation's first steps, and DFT finished it. No distortion of lower symmetry was looked for, except any that an order of spins or orbitals brings, so the crystal may be unstable against one.", "The hull is built from a list of measured and predicted phases of these elements, in the same method. Most of those were relaxed by a learned potential and then loosely by DFT, which in a few left the potential's cell as it was.", "A label such as K1 counts that element's sites, in the structure's order.", "The formation energy is relative to bcc K, H₂ molecules, solid Br₂ and Cl₂ molecules.", "Our list of phases has no other structure of this formula, so none was compared.", "The gap in r²SCAN+rVV10 is typically 20 to 30% too narrow, by our tests."], "caution": "Some of these results are doubtful; see the notes after them.", "structure": {"cell": {"a": 8.778, "c": 21.666}, "sites": [["K", "6c", 0, 0, 0.2401], ["K", "18h", 0.1621, 0.8379, 0.092], ["H", "9d", 0.5, 0, 0.5], ["Br", "3a", 0, 0, 0], ["Br", "9e", 0.5, 0, 0], ["Cl", "3b", 0, 0, 0.5]], "relaxed_in": "r²SCAN+rVV10", "before_relaxation": {"source": "a calculated one from the Alexandria database", "space_group": "R-3m", "cell": {"a": 8.944, "c": 22.084}, "sites": [["K", "6c", 0, 0, 0.2407], ["K", "18h", 0.1622, 0.8378, 0.0917], ["H", "9d", 0.5, 0, 0.5], ["Br", "3a", 0, 0, 0], ["Br", "9e", 0.5, 0, 0], ["Cl", "3b", 0, 0, 0.5]]}}, "values": {"formation_energy_eV_per_atom": -1.364, "energy_above_hull_meV_per_atom": 28, "cohesive_energy_eV_per_atom": 2.72, "band_gap_eV": 4.25, "density_g_per_cm3": 2.31, "volume_Å3_per_atom": 30.12, "magnetic_order": "none", "dimensions_of_bonding": 3, "is_polar": false, "nearest_neighbours_Å": {"K–H": 2.98, "K–Cl": 3.07, "K–Br": 3.17}, "neighbours": {"K1": "3 H at 2.99 Å and 3 Br at 3.24 Å [KH₃Br₃ octahedron, uneven bonds, angles 85 to 94°]", "K2": "2 H at 2.98 Å, 1 Cl at 3.07 Å and 3 Br (1 at 3.17 and 2 at 3.25 Å) [KH₂ClBr₃ octahedron, uneven bonds, angles 85 to 95°]", "H": "6 K (4 at 2.98 and 2 at 2.99 Å)", "Br1": "6 K at 3.17 Å", "Br2": "6 K (2 at 3.24 and 4 at 3.25 Å)", "Cl": "6 K at 3.07 Å"}, "lowest_mixture_of_other_formulas": [{"formula": "KBr", "space_group": "Fm-3m", "share_of_atoms": 0.5, "formation_energy_eV_per_atom": -1.979, "structure_is_from": "the Materials Project"}, {"formula": "KH", "space_group": "Fm-3m", "share_of_atoms": 0.375, "formation_energy_eV_per_atom": -0.309, "structure_is_from": "the Materials Project"}, {"formula": "KCl", "space_group": "Fm-3m", "share_of_atoms": 0.125, "formation_energy_eV_per_atom": -2.288, "structure_is_from": "the Materials Project"}], "energy_above_that_mixture_meV_per_atom": 28}, "notes_on_the_results": {"notes": ["No moments survive from a start with parallel spins.", "Whether the band gap is direct is left open, since the calculated cell is nearly 4 copies of a smaller one, whose bands it folds together."], "on_the_method": {"known_error": "On compounds with a large volume per atom in our tests, it missed measured formation enthalpies by 0.06 eV per atom and volumes by 1.7% on average. Its competing phases and elements may have used any of our builds. Put on one zero, their energies agreed within 0.13 meV per atom in nine of ten, but about one magnetic run in fifty ended in another state."}}, "run_times": {"relaxation_and_ground_state": ["The learned potential PET-MAD, first guess at the structure, which DFT may not use (16 atoms): 13 s on 4 vCPUs (AMD EPYC).", "r²SCAN+rVV10 single point (16 atoms, 3×3×3 k-mesh, spin-polarised): 20 s on 4 vCPUs (Intel Xeon).", "r²SCAN+rVV10 relaxation, 2 runs (16 atoms): 10 s (108 k-points, 2 steps) and 13 s (3×3×3 k-mesh, 6 steps) on 16 vCPUs (Intel Xeon).", "r²SCAN+rVV10 single point with band energies, 2 runs (16 atoms, 3×3×3 k-mesh): 9 s (bands at 36 k-points) and 9 s (bands at 22 k-points) on 16 vCPUs (Intel Xeon).", "Together these used 13 vCPU-minutes."]}}